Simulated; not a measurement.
{"formula": "NaSbF6", "space_group": "Fm-3m", "property": "large polarons", "method": {"name": "r²SCAN, by Fröhlich's model and Feynman's solution of it, from the band masses, the Born charges and the vibrations at Γ", "program": "dft", "known_error": "In our tests on six simple semiconductors and halides, the electrons' coupling lay within 20% of the value that follows from measurements in five (listed by Devreese, arXiv:cond-mat/0004497) and was half of it in CuCl (whose measured phonon we took from memory), and holes, edges of d or f bands and compounds of Pb, Bi or Po weren't tested."}, "notes": ["Spin–orbit coupling is left out. Where an edge is made of the levels of Sb, other than s levels, it can change that carrier's mass severalfold, and the other values change with the mass.", "Masses are in electron masses, at the polar phonons' energy from each band edge, and α is the Fröhlich coupling. The model leaves out short-range forces, which can trap a carrier whatever its α.", "The remaining notes are on the crystal's structure and ground state.", "A real form can lie above another if it is made at high pressure or temperature. DFT can also misrank two forms, as r²SCAN puts rutile above anatase, and hcp Co above bcc.", "The gap of a halide in r²SCAN is typically 25 to 35% too narrow, by our tests."], "caution": "Some of these results are doubtful; see the notes after them.", "structure": {"cell": {"a": 8.315}, "sites": [["Na", "4a", 0, 0, 0], ["Sb", "4b", 0.5, 0.5, 0.5], ["F", "24e", 0.2726, 0, 0]], "relaxed_in": "r²SCAN", "starting_structure": "a calculated one from the Materials Project"}, "values": {"electron_frohlich_coupling": null, "electron_polaron_binding_meV": null, "electron_polaron_mass_m_e": null, "hole_frohlich_coupling": null, "hole_polaron_binding_meV": null, "hole_polaron_mass_m_e": null, "mean_longitudinal_polar_phonon_meV": null}, "ground_state": {"method": "r²SCAN", "program": "dft", "energy_above_hull_meV_per_atom": 7, "magnetic_order": "none"}, "notes_on_the_results": {"notes": ["A vibration at Γ is imaginary, at 31i cm⁻¹, so the crystal would distort. That vibration's kinetic energy is 100% F.", "ε∞ is 1.71. What follows is for the undistorted crystal, and leaves out any vibration that stays imaginary with the long wave's own field. By the others, 1/ε∞ − 1/ε₀, as a mean over directions, is 0.276. The longitudinal polar modes that screen most lie between 28 and 87 meV. One mean stands for them only roughly. Of all this, only ε∞ counts as a value.", "Electrons, at Γ: the conductivity mass is 0.88, and α uses ⟨√m⟩² = 0.88. Summed over the polar modes, α is 4.79, and with a mean phonon of 42 meV the length √(ħ/2mω) is 10.1 Å. The polaron is bound by 216 meV, and its mass is 3.1. None of these numbers for the electrons counts as a value, since the crystal would distort.", "Holes, at Γ: the conductivity mass is 6.3, and α uses ⟨√m⟩² = 7.8, over 3 bands. Summed over the polar modes, α is 14.20, and with a mean phonon of 42 meV the length √(ħ/2mω) is 3.4 Å. The polaron is bound by 1020 meV, and its mass is 5700. The bands' mixing, which is left out, would make the polaron heavier. By direction and band, the masses run from about 3.5 to 93 or more, so one mass stands for them only roughly. The polaron's binding and mass are unsure, since so strongly coupled a carrier may well trap itself and hop, which a large polaron's model doesn't describe. None of these numbers for the holes counts as a value, since the crystal would distort.", "The remaining notes are on the crystal's structure and ground state.", "The crystal lies 7 meV per atom above another structure of this formula, one built by analogy with a form of NaBiF₆, in space group R-3."]}, "run_times": {"this_property": ["r²SCAN DFPT Γ-point phonons, permittivity and Born charges with their ground state (8 atoms, 4×4×4 k-mesh, further k-points of its own for the field's response): 29 s on 4 vCPUs (AMD EPYC).", "r²SCAN single point with band energies (8 atoms, 4×4×4 k-mesh, bands at 49 k-points): 8 s on 4 vCPUs (AMD EPYC).", "Together these used 2.5 vCPU-minutes."]}}